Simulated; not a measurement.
{"formula": "Cu3SbS3", "space_group": "P2_12_12_1", "property": "refractive index and optical absorption", "method": {"name": "r²SCAN by independent particles, moved to HSE06's gap, without excitons, local fields, phonons or spin–orbit coupling", "program": "dft", "known_error": "In our tests on 54 crystals with direct gaps over 1.2 eV, it missed the refractive index measured below the gap by 3% on average, while Abbe numbers were about a quarter too high, and absorption near the edge was often only half the measured."}, "notes": ["Local fields, which are strong in a molecule or a molecular ion, would lower the index most along its bonds, and can halve the birefringence. If p, d or f levels of Sb form a band edge, spin–orbit coupling mixes them, which can brighten a weak or forbidden transition, though not one that parity forbids, and can shrink the spread between polarisations.", "The onsets share the error of HSE06's gap. In our tests on 80 compounds of Cu or Ag, HSE06 missed the measured gap by 0.35 eV on average, and was usually too narrow.", "Coordinates of k are in the reciprocal axes of the conventional cell.", "The remaining notes are on the crystal's structure and ground state.", "r²SCAN puts Cu's and Ag's filled d levels too high, so such a compound's gap is typically 0.6 to 1.1 eV too narrow, and can close."], "caution": "Some of these results are doubtful; see the notes after them.", "values": {"refractive_index_at_long_wavelengths": 2.91, "electronic_permittivity": 8.45, "refractive_index_at_589_nm": 3.31, "refractive_index_at_589_nm_by_polarisation": {"along a": 3.33, "along b": 3.13, "along c": 3.46}, "birefringence_at_long_wavelengths": 0.247, "birefringence_at_589_nm": 0.326, "abbe_number": null, "onset_of_direct_absorption_at_1_per_μm_eV": 2.3, "onset_above_band_gap_eV": 0.31, "onset_of_direct_absorption_at_10_per_μm_eV": 2.74, "direct_absorption_at_589_nm_per_μm": 0, "efficiency_of_an_ideal_solar_cell_0.5_μm_thick_by_direct_absorption_percent": 14.4}, "structure": {"cell": {"a": 6.503, "b": 8.031, "c": 10.268}, "sites": [["Cu", "4a", 0.0141, 0.0757, 0.0368], ["Cu", "4a", 0.0578, 0.6692, 0.0935], ["Cu", "4a", 0.1315, 0.8685, 0.4141], ["Sb", "4a", 0.1142, 0.7267, 0.7636], ["S", "4a", 0.1, 0.3164, 0.9263], ["S", "4a", 0.0988, 0.3379, 0.5553], ["S", "4a", 0.123, 0.0498, 0.2472]], "relaxed_in": "r²SCAN", "starting_structure": "a calculated one from the Materials Project"}, "ground_state": {"method": "r²SCAN", "program": "dft", "energy_above_hull_meV_per_atom": 39, "magnetic_order": "none"}, "notes_on_the_results": {"notes": ["Every transition is moved up by 0.78 eV, which makes the least direct gap 2.19 eV, as in HSE06. The band gap in HSE06 is 1.99 eV, and without phonons nothing is absorbed between the two.", "The transition across r²SCAN's least direct gap, at a point near k = (0, 0.1, 0), is weak: its Kane energy 2|p|²/m is 0.03 eV, as a mean over polarisations (0.00 along a, 0.10 along b and 0.00 along c). The first transition at that point whose mean Kane energy is 1 eV or more lies 1.10 eV higher.", "Some polarisation reaches 1 per μm at 2.23 eV, and at 2.33 eV all of them do, a spread of 0.11 eV. By axis, it is first reached at 2.33 eV along a, 2.23 eV along b and 2.32 eV along c.", "Up to 9 eV, the mean ε₂, smoothed, has peaks of 12 at 3.9 eV and 7.7 at 7.1 eV.", "The mean index rises by 0.4671 from 656 to 486 nm, for an Abbe number of 4.9, which doesn't count, since the crystal absorbs at or near those wavelengths.", "Sunlight (AM1.5G) offers 14.9 mA/cm² above the band gap of 1.99 eV, of which a film 500 nm thick on a mirror, with no reflection at its front, absorbs 9.4 by direct transitions. With only the radiative loss of a perfect absorber with that gap, a film's efficiency would be 14.4%.", "Spin–orbit coupling, which is left out, narrows the least direct gap by 0.10 eV, and may move the onsets by as much. The absorption at 589 nm could then be much stronger."]}, "run_times": {"this_property": ["HSE06 single point with band energies (28 atoms, 36 k-points, bands at 8 k-points): 2.2 min on 32 vCPUs (Intel Xeon).", "r²SCAN single point with independent-particle optics, 2 runs (28 atoms, 36 k-points): 2.2 min (1 k-point for the optics, 39 empty bands) and 24 min (104 empty bands) on 4 vCPUs (AMD EPYC).", "Together these used 2.9 vCPU-hours."]}}